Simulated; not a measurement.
{"subject": "Segregation of Cu as an interstitial, at charge +1, to the Σ7 (321)[-111] symmetric tilt boundary of Si (diamond)", "series": ["Guests as interstitials at the Σ7 (321)[-111] symmetric tilt boundary of Si (diamond), in which the guest or its charge changes", "Cu as an interstitial, at charge +1, at the grain boundaries of Si (diamond), in which the boundary changes"], "method": "Plane-wave PAW r²SCAN, at a cutoff of 450 eV, with no spin–orbit coupling, zero-point energy or entropy. The periodic cell has 252 sites and one guest for every 1.66 nm² of the boundary, 12.2 Å from its images. Its size is fixed, and its second boundary is 15.3 Å away. The learned potential PET-MAD proposed forms at the boundary from 104 starts, and another from 300 more. r²SCAN relaxed 28 of those forms, mostly the likeliest to be lowest, and then 9 distortions of its lowest. The perfect crystal, in a cell of 216 sites, was searched likewise. Throughout, the perfect crystal included, the guest is an added atom. It may prefer another sort of site, which isn't compared here. A guest beside a vacancy wasn't tried, and a large one may lie lower there. Relaxations ran to 0.015 eV/Å, looser than the program's default, on 3 k-points with a Gaussian smearing of 0.01 eV. Each energy is a single point, with a search for lower electronic states, extrapolated to no smearing. The other cells' meshes are about as dense. The other methods are such single points on r²SCAN's lowest structures, scaled to their own volume of Si: HSE06 (360 eV, lengths × 0.999), DD-PBE0 (360 eV, lengths × 1.0024) and PBEsol (360 eV, lengths × 0.9978). DD-PBE0 is the dielectric-dependent hybrid, with 8.5% of exact exchange, from r²SCAN's ε∞ of the crystal. The hybrids' search is the program's lighter one, without its test of stability. The cell's charge is fixed, on a uniform background. No energy or level is corrected for its images, whose effect only partly cancels between sites, and the boundary has no space charge of its own. Levels are one-electron energies, averaged over the k-points and counted from the perfect crystal's valence edge in the same method. Up to four near the gap are listed, if they lie in it or have a fifth of their weight near the guest. Neighbours are an element's atoms up to 1.25 times as far as its nearest. A Bader charge is left out where the program warned that the basins are ill-defined. A segregation energy is a form's energy less that of the guest's lowest form in the perfect crystal, so a negative one means that the boundary binds it. For that, the perfect crystal's form was copied to places in the middle of a grain of the same cell and relaxed there, and their mean is the zero. The other methods take one copy, and are corrected by how far that lies from the mean in r²SCAN. Whether the guest would dissolve or precipitate isn't tested.", "known_errors": "In our tests on 11 cases in semiconductors, twice the area moved the lowest segregation energy by 0.02 eV on average (5% of the mean size, and at most 0.15 eV). Harder searches on other potentials found a form over 0.05 eV lower, in the bulk or at the boundary, in none of 20 random cases.", "lab_check": "Too few measurements could be compared to pass or fail our segregation energies in semiconductors. The mean error of r²SCAN was 0.62 eV for 3 enthalpies in polycrystalline Si (52% of their size, with all of ours too weakly bound). The median of three of our higher-energy boundaries stood for a polycrystal.", "clean_boundary": {"method": "r²SCAN", "crystal": "diamond", "sigma": 7, "disorientation_deg": 38.21, "energy_J_m2": 0.729, "excess_volume_A": 0.06, "work_of_separation_J_m2": 2.62, "roomiest_hole_radius_A": 2.76, "roomiest_hole_radius_in_the_bulk_A": 2.36, "repeat_in_coincidence_cells": 1, "found_by": "A search of 673 trials on interatomic potentials, ranked by the learned PET-MAD, varied the grains' slide, the boundary's number of atoms and its repeat, at the crystal's composition. r²SCAN relaxed the lowest candidates, and this is the lowest of those that ended soundly, or the simplest that ties with it."}, "gap_of_the_perfect_crystal_eV": {"r²SCAN": 0.77, "HSE06": 1.14, "DD-PBE0": 0.99, "PBEsol": 0.47}, "in_the_perfect_crystal": [{"form": "interstitial", "r²SCAN": {"nearest_site_of_the_clean_cell_A": 2.36, "guest_to_neighbours_A": {"Si": [2.43, 2.43, 2.43, 2.43, 2.74, 2.74, 2.74, 2.74, 2.74, 2.74]}, "guest_Voronoi_volume_A3": 15.2, "largest_move_of_the_host_A": 0.07, "guest_Bader_charge_e": 0.21, "levels": [{"eV": 0.75, "filling": 0.0, "share_on_the_guest": 0.09, "share_within_3.2_A": 0.26}]}}], "in_a_grains_middle": [{"form": "interstitial", "r²SCAN": {"nearest_site_of_the_clean_cell_A": 2.33, "guest_to_neighbours_A": {"Si": [2.41, 2.42, 2.44, 2.44, 2.67, 2.69, 2.72, 2.76, 2.76, 2.82]}, "guest_Voronoi_volume_A3": 15.1, "largest_move_of_the_host_A": 0.09, "guest_Bader_charge_e": 0.2, "levels": [{"eV": 0.74, "filling": 0.0, "share_on_the_guest": 0.11, "share_within_3.2_A": 0.31}], "copies_from_their_mean_eV": [-0.02, -0.02, -0.02, 0.0, 0.03, 0.03]}, "HSE06": {"levels": [{"eV": 1.16, "filling": 0.0, "share_on_the_guest": 0.1, "share_within_3.2_A": 0.28}]}}], "at_the_boundary": [{"form": "interstitial, on the plane", "such_places_per_nm2": 1.8, "r²SCAN": {"nearest_site_of_the_clean_cell_A": 2.29, "guest_to_neighbours_A": {"Si": [2.37, 2.38, 2.44, 2.52]}, "guest_Voronoi_volume_A3": 20.3, "largest_move_of_the_host_A": 0.2, "guest_Bader_charge_e": 0.05, "levels": [{"eV": 0.6, "filling": 0.0, "share_on_the_guest": 0.11, "share_within_3.2_A": 0.4}, {"eV": 0.81, "filling": 0.0, "share_on_the_guest": 0.1, "share_within_3.2_A": 0.29}], "segregation_energy_eV": -0.48}, "HSE06": {"levels": [{"eV": 0.96, "filling": 0.0, "share_on_the_guest": 0.1, "share_within_3.2_A": 0.4}, {"eV": 1.21, "filling": 0.0, "share_on_the_guest": 0.08, "share_within_3.2_A": 0.27}]}}, {"form": "interstitial, 0.3 Å from the plane", "such_places_per_nm2": 1.8, "r²SCAN": {"nearest_site_of_the_clean_cell_A": 2.14, "guest_to_neighbours_A": {"Si": [2.33, 2.36, 2.41, 2.53, 2.58]}, "guest_Voronoi_volume_A3": 19.4, "largest_move_of_the_host_A": 0.29, "guest_Bader_charge_e": 0.0, "levels": [{"eV": 0.55, "filling": 0.0, "share_on_the_guest": 0.1, "share_within_3.2_A": 0.42}, {"eV": 0.92, "filling": 0.0, "share_on_the_guest": 0.07, "share_within_3.2_A": 0.23}], "segregation_energy_eV": -0.42}}, {"form": "interstitial, 1.0 Å from the plane", "such_places_per_nm2": 1.8, "r²SCAN": {"nearest_site_of_the_clean_cell_A": 2.4, "guest_to_neighbours_A": {"Si": [2.46, 2.47, 2.54, 2.55, 2.59, 2.64, 2.69]}, "guest_Voronoi_volume_A3": 19.4, "largest_move_of_the_host_A": 0.07, "levels": [{"eV": 0.84, "filling": 0.0, "share_on_the_guest": 0.09, "share_within_3.2_A": 0.23}], "segregation_energy_eV": -0.41}}, {"form": "interstitial, on the plane", "such_places_per_nm2": 1.8, "r²SCAN": {"nearest_site_of_the_clean_cell_A": 2.26, "guest_to_neighbours_A": {"Si": [2.4, 2.41, 2.49, 2.59, 2.63, 2.64, 2.72, 2.93]}, "guest_Voronoi_volume_A3": 17.6, "largest_move_of_the_host_A": 0.15, "guest_Bader_charge_e": 0.15, "levels": [{"eV": 0.73, "filling": 0.0, "share_on_the_guest": 0.1, "share_within_3.2_A": 0.37}], "segregation_energy_eV": -0.38}}, {"form": "interstitial, 1.9 Å from the plane", "such_places_per_nm2": 1.8, "r²SCAN": {"nearest_site_of_the_clean_cell_A": 2.38, "guest_to_neighbours_A": {"Si": [2.42, 2.42, 2.46, 2.55, 2.57, 2.65, 2.91, 3.0]}, "guest_Voronoi_volume_A3": 17.0, "largest_move_of_the_host_A": 0.1, "levels": [{"eV": 0.78, "filling": 0.0, "share_on_the_guest": 0.09, "share_within_3.2_A": 0.3}], "segregation_energy_eV": -0.34}}, {"form": "interstitial, 0.9 Å from the plane", "such_places_per_nm2": 1.8, "r²SCAN": {"nearest_site_of_the_clean_cell_A": 2.36, "guest_to_neighbours_A": {"Si": [2.41, 2.47, 2.49, 2.58, 2.65, 2.67, 3.0]}, "guest_Voronoi_volume_A3": 18.7, "largest_move_of_the_host_A": 0.07, "guest_Bader_charge_e": 0.18, "levels": [{"eV": 0.65, "filling": 0.0, "share_on_the_guest": 0.13, "share_within_3.2_A": 0.35}], "segregation_energy_eV": -0.32}}], "lowest_form": {"segregation_energy_eV": {"r²SCAN": -0.48, "HSE06": -0.47, "DD-PBE0": -0.47, "PBEsol": -0.36}, "agreement": "The methods agree on the sign. In r²SCAN, HSE06, DD-PBE0 and PBEsol the boundary binds the guest. They span 0.12 eV, or 25% of the largest."}, "structure": {"about": "The lowest form at the boundary, relaxed in r²SCAN, in Å, from the guest outwards. The boundary is normal to z.", "cell": [[12.573, -5.88, 0.0], [3.143, 11.761, 0.0], [0.0, 0.0, 30.667]], "atoms": "Cu 0.00 0.00 0.00; Si -1.75 -0.49 -1.53; Si -1.97 -0.05 1.35; Si 2.06 0.83 -1.01; Si 1.98 -1.54 -0.27; Si 1.96 2.21 0.89; Si 1.23 -2.06 1.99; Si -1.10 -2.07 2.20; Si -1.13 1.22 -3.04; Si -1.22 1.71 2.78; Si 1.19 1.13 -3.14; Si 1.10 1.65 2.95; Si 1.27 -2.60 -2.29; Si -1.08 -2.57 -2.43; Si 1.99 -0.45 3.56; Si 1.20 4.24 0.07; Si -1.96 -3.84 1.00; Si -1.88 3.32 -2.25; Si 2.02 -0.97 -3.83; Si -4.07 -0.53 -1.70; Si -1.11 4.37 -0.25; Si 4.31 -1.62 0.08; Si -4.34 -0.04 1.60; Si -1.91 3.85 1.97; Si 4.37 1.52 -1.22; Si 4.29 2.02 1.02; Si -1.92 -4.37 -1.24; Si -5.05 -1.65 0.08; Si 5.10 -0.06 1.62; Si 1.92 -4.24 2.66; Si -1.97 -2.55 4.35; Si -5.04 1.52 -1.23; Si -1.99 1.25 5.00; Si 5.28 -0.55 -1.74; Si -5.12 2.06 1.00; Si -1.92 0.78 -5.24; Si -4.27 -3.68 0.88; Si 2.06 2.83 -4.52; Si 4.33 -0.49 3.75; Si -1.89 -2.99 -4.58; Si 1.98 3.30 4.38; Si 1.17 -0.89 5.72; Si 4.38 -0.96 -3.85; Si -4.24 3.39 -2.35; Si 2.03 -4.72 -2.96; Si -1.19 -0.84 5.75; Si 2.17 5.33 -1.74; Si -4.25 3.85 2.14; Si 1.16 -5.97 1.15; Si -1.12 -1.30 -6.00; Si -1.17 -5.94 1.61; Si 1.24 -1.37 -6.01; Si -1.13 4.92 -3.82; Si -5.09 -0.48 3.74; Si 5.12 -3.67 0.86; Si 1.24 4.92 -3.84; Si -5.01 -0.96 -3.82; Si -1.16 5.43 3.55; Si 1.31 -6.33 -1.36; Si 5.19 3.39 -2.34; Si 4.25 -4.24 2.91; Si 1.19 5.40 3.73; Si -4.33 -2.59 4.37; Si 5.18 3.84 2.12; Si -4.27 0.78 -5.23; Si -4.33 1.26 5.09; Si -1.05 6.68 -0.96; Si 1.17 -4.64 4.93; Si -4.24 -3.07 -4.49; Si 4.42 2.92 -4.53; Si 4.34 3.35 4.30; Si -1.17 -4.64 5.10; Si 4.36 -4.77 -3.08; Si 5.10 -2.60 4.37; Si -1.18 2.92 6.48; Si 1.25 2.40 -6.69; Si 1.18 2.88 6.54; Si -1.11 2.43 -6.73; Si 5.12 1.26 5.08; Si -5.03 2.92 -4.53; Si 1.96 -2.98 6.45; Si 5.26 -5.08 -0.97; Si 1.24 -5.12 -5.18; Si 5.17 0.78 -5.22; Si -1.11 -5.13 -5.25; Si -5.10 3.35 4.30; Si 1.97 0.77 7.20; Si -5.00 5.43 -1.36; Si -7.36 -1.50 -0.25; Si 5.19 -3.07 -4.50; Si 2.04 0.31 -7.44; Si -1.90 4.51 -6.00; Si 2.03 -3.47 -6.70; Si -5.14 5.80 1.15; Si -1.97 5.00 5.72; Si -1.95 6.99 -3.07; Si -1.97 -1.27 7.93; Si -2.05 7.52 2.92; Si 4.32 -3.01 6.53; Si 4.33 0.82 7.26; Si -1.91 -1.73 -8.17; Si 4.39 0.34 -7.40; Si -4.26 4.58 -5.98; Si 4.39 -3.48 -6.67; Si -4.28 7.06 -2.94; Si -4.33 5.04 5.73; Si -5.11 -3.00 6.53; Si 5.13 -6.34 3.53; Si -5.11 0.82 7.26; Si -5.04 0.34 -7.40; Si 1.97 -6.72 5.73; Si -5.04 -3.48 -6.67; Si -1.96 -5.07 7.27; Si -4.37 7.54 2.66; Si -4.33 -1.30 7.95; Si -1.97 2.51 8.68; Si 4.38 -7.93 1.95; Si 2.03 4.10 -8.12; Si -4.26 -1.78 -8.10; Si -1.90 2.03 -8.93; Si 1.18 -3.38 8.66; Si -1.18 -3.36 8.69; Si 1.97 4.58 7.96; Si 5.18 -6.85 -3.81; Si -1.18 0.41 9.36; Si 1.18 0.34 9.37; Si -1.90 -5.55 -7.42; Si 5.11 -1.30 7.95; Si 2.04 -7.18 -5.99; Si -1.11 -3.84 -8.83; Si 1.25 -0.12 -9.63; Si -1.11 -0.07 -9.65; Si -1.11 6.19 -7.44; Si 5.17 -1.78 -8.10; Si 1.24 -3.86 -8.91; Si 4.42 -8.45 -2.24; Si -5.05 6.65 -5.17; Si 4.33 -6.76 5.71; Si -1.18 6.65 7.20; Si -4.26 2.05 -8.82; Si -4.33 2.53 8.68; Si -5.12 7.12 4.92; Si 4.39 4.15 -8.15; Si 5.11 -5.11 7.20; Si -7.47 -2.98 6.44; Si 5.10 2.52 8.68; Si 4.40 -7.25 -5.99; Si 5.17 2.04 -8.83; Si -5.05 4.16 -8.15; Si -5.11 4.61 7.92; Si 1.98 -1.73 10.18; Si 5.18 -5.57 -7.44; Si 1.18 -7.15 7.92; Si 2.04 -2.20 -10.43; Si 1.24 3.66 -10.28; Si 1.19 4.14 10.14; Si 1.97 -5.47 9.36; Si -1.16 4.15 10.19; Si -1.10 3.69 -10.44; Si 4.33 -1.74 10.13; Si 1.95 2.00 10.83; Si 2.02 1.57 -11.06; Si -1.89 5.77 -9.62; Si 4.38 -2.22 -10.27; Si -1.96 6.22 9.37; Si -5.10 -1.74 10.13; Si -4.26 8.29 -6.70; Si 2.04 -5.95 -9.64; Si -5.05 -2.22 -10.27; Si -1.98 -3.78 10.86; Si -1.95 0.00 11.53; Si 7.46 2.51 8.65; Si 4.32 -5.54 9.37; Si 7.53 2.02 -8.91; Si 4.31 2.10 10.86; Si -1.90 -4.25 -10.99; Si 4.39 1.63 -10.98; Si -1.93 -0.51 -11.81; Si -4.25 5.81 -9.64; Si -4.32 6.29 9.36; Si 4.39 -6.00 -9.62; Si -5.13 2.11 10.86; Si -5.04 1.64 -10.98; Si -4.32 0.00 11.51; Si -4.34 -3.88 10.83; Si -4.27 -0.47 -11.61; Si -1.13 -2.08 12.27; Si 5.09 -3.88 10.83; Si 5.11 0.00 11.51; Si -4.27 -4.31 -11.05; Si 1.20 -2.15 12.40; Si 5.16 -0.47 -11.61; Si -7.45 -1.73 10.18; Si -1.04 -2.60 -12.43; Si 5.16 -4.31 -11.05; Si -7.39 -2.20 -10.43; Si 2.02 5.41 -11.62; Si -1.18 -5.88 11.51; Si 1.19 -5.88 11.53; Si 1.29 -2.62 -12.69; Si -1.95 3.73 12.41; Si 1.15 1.54 13.01; Si -1.86 3.27 -12.70; Si -1.20 1.61 13.10; Si 1.15 1.08 -13.22; Si 1.22 -6.39 -11.81; Si -1.18 1.09 -13.38; Si -4.18 3.28 -12.43; Si -4.27 3.81 12.27; Si 5.16 3.80 12.27; Si 5.25 3.28 -12.43; Si -5.09 5.89 11.53; Si 1.94 -4.27 13.09; Si -5.07 5.38 -11.81; Si 1.90 -0.52 13.98; Si 4.18 -0.42 13.60; Si 1.97 -4.80 -13.38; Si 2.04 -0.88 -14.19; Si 4.30 -4.34 13.01; Si 4.38 -0.90 -13.73; Si -5.25 -0.42 13.60; Si -2.04 -1.76 14.38; Si 1.98 3.41 14.10; Si -5.05 -0.89 -13.73; Si 1.23 4.98 -13.74; Si 1.04 5.46 13.60; Si 4.30 -4.80 -13.21; Si 2.02 2.89 -14.33; Si -1.95 -3.17 -14.47; Si -4.31 -2.47 14.10; Si -1.25 5.37 13.98; Si -1.99 6.96 -13.21; Si -1.10 5.01 -14.19; Si -1.99 7.42 13.01; Si 5.12 -2.47 14.10; Si -1.98 0.54 15.08; Si -4.27 -2.99 -14.33; Si 4.34 2.71 -14.46; Si 4.34 -8.03 12.41; Si 5.16 -2.99 -14.33; Si 4.25 4.12 14.38; Si -5.09 2.71 -14.46; Si -4.32 6.97 -13.38; Si -4.35 7.49 13.10; Si -5.18 4.12 14.38; Si -4.29 0.69 -15.26; Si 4.43 -8.50 -12.69; Si 1.16 -5.34 15.08; Si 5.14 0.69 -15.26; Si -1.15 -5.19 -15.26; Si 5.04 -6.39 13.98; Si 5.19 -6.75 -14.19; Si -5.13 6.42 15.08"}, "run_times": ["relaxations with the learned potential PET-MAD, which propose the guest's sites, 2 runs (216 to 252 atoms): 183 to 479 s each on 16 vCPUs (AMD EPYC, Intel Xeon).", "r²SCAN relaxation, 14 runs (216 to 217 atoms): 112 to 481 s each on 8 vCPUs (AMD EPYC).", "drawing starts for a learned potential, 2 runs (216 to 252 atoms): 4 to 16 s each on 4 vCPUs (AMD EPYC).", "relaxations with a learned potential, and not DFT, 2 runs (217 to 253 atoms): 7 to 49 s each on one shared H100.", "r²SCAN single point, with a search for lower electronic states, in the DFT code, 9 runs (216 to 253 atoms): 15 to 30 s each on one H200.", "r²SCAN relaxation, 19 runs (252 to 253 atoms): 88 to 384 s each on 16 vCPUs (AMD EPYC).", "r²SCAN relaxation, 23 runs (252 to 253 atoms): 8 to 27 s each on one H200.", "r²SCAN single point, with a search for lower electronic states, in the DFT code, 6 runs (252 to 253 atoms): 16 to 29 s each on one H100.", "r²SCAN band edges of the perfect crystal (2 atoms): 3 s on 16 vCPUs (AMD EPYC).", "HSE06 stresses of the perfect crystal, for its lattice, in the DFT code (2 atoms): 7 s on 16 vCPUs (AMD EPYC).", "HSE06 single point, with a search for lower electronic states, in the DFT code, 3 runs (252 to 253 atoms): 34 to 38 s each on one H200.", "HSE06 band edges of the perfect crystal (2 atoms): 5 s on 16 vCPUs (AMD EPYC).", "r²SCAN electronic permittivity of the perfect crystal (2 atoms): 3 s on 16 vCPUs (AMD EPYC).", "DD-PBE0 stresses of the perfect crystal, for its lattice, in the DFT code (2 atoms): 12 s on 16 vCPUs (AMD EPYC).", "DD-PBE0 single point, with a search for lower electronic states, in the DFT code, 3 runs (252 to 253 atoms): 34 to 39 s each on one H200.", "DD-PBE0 band edges of the perfect crystal (2 atoms): 5 s on 16 vCPUs (AMD EPYC).", "PBEsol stresses of the perfect crystal, for its lattice, in the DFT code (2 atoms): 3 s on 16 vCPUs (AMD EPYC).", "PBEsol single point, with a search for lower electronic states, in the DFT code (253 atoms): 18 s on one H100.", "PBEsol single point, with a search for lower electronic states, in the DFT code, 2 runs (252 to 253 atoms): 12 to 27 s each on one H200.", "PBEsol band edges of the perfect crystal (2 atoms): 4 s on 16 vCPUs (AMD EPYC).", "r²SCAN relaxation, 3 runs (253 atoms): 12 to 16 s each on one H100."]}